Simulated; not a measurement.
{"formula": "Sm4Pd10In21", "space_group": "C2/m", "property": "optical response and colour of a metal", "method": {"name": "r²SCAN", "program": "our DFT code", "known_error": "In our tests on 21 metals, its reflectance near 633 nm missed the measured one by 4 percentage points in the median, but by 19 to 28 in copper, TiN and AuAl₂, and in an earlier test by 38 in VN."}, "notes": ["The spectrum is that of independent particles, without local fields or spin–orbit coupling. The free electrons' damping isn't calculated, but taken as 0.1 eV. The transitions between bands are smeared by 0.1 eV, and their lifetimes, which would smooth peaks and dips, are left out.", "A reflectance is a flat surface's at normal incidence, and the colour is that of its mirror reflection in daylight. They and ε are means over polarisations. The film is free-standing and has that mean ε, and the sunlight is AM1.5G. The sphere is far smaller than the wavelength, and a value for a range is a mean over photon energy.", "The 4f electrons of Sm are held in the core, so every transition from or to them is missing.", "The lowest plasmon is taken as the first energy at which ε₁ rises through zero with an ε₂ under 2, or under 5 if that zero is sharp. The strongest peak of energy loss can lie far higher. Over 8 eV ε₁ often grazes zero, so the plasmon can be many eV wide, and another zero could have counted. Its energy hasn't been tested against measurement.", "The remaining notes are on the crystal's structure and ground state.", "Sm is calculated as trivalent, with its 4f electrons held in the core, so their moment and levels are left out. Its PAW file is pslibrary's, regenerated with an added f projector that was set by agreement with VASP."], "structure": {"cell": {"a": 23.201, "b": 4.487, "c": 17.309, "beta": 124.62}, "sites": [["Sm", "4i", 0.2702, 0, 0.6735], ["Sm", "4i", 0.3779, 0, 0.1685], ["Pd", "4i", 0.0059, 0, 0.687], ["Pd", "4i", 0.1535, 0, 0.3872], ["Pd", "4i", 0.2493, 0, 0.8848], ["Pd", "4i", 0.3627, 0, 0.3941], ["Pd", "4i", 0.4752, 0, 0.8894], ["In", "2a", 0, 0, 0], ["In", "4i", 0.0425, 0, 0.8674], ["In", "4i", 0.1016, 0, 0.4968], ["In", "4i", 0.1163, 0, 0.2056], ["In", "4i", 0.1306, 0, 0.6984], ["In", "4i", 0.2012, 0, 1.0002], ["In", "4i", 0.2493, 0, 0.2067], ["In", "4i", 0.2981, 0, 0.4956], ["In", "4i", 0.3837, 0, 0.9478], ["In", "4i", 0.4362, 0, 0.7038], ["In", "4i", 0.4893, 0, 0.4065]], "relaxed_in": "r²SCAN", "starting_structure": "a measured one from the Crystallography Open Database"}, "values": {"unscreened_plasma_energy_of_free_electrons_eV": 3.46, "least_unscreened_plasma_energy_over_polarisations_eV": 1.97, "polarisation_of_plasmon_and_onset": "in the direction in which the crystal conducts best", "lowest_plasmon_eV": 12.17, "interband_onset_eV": null, "reflectance_percent": {"450 nm": 59, "550 nm": 60, "633 nm": 60, "650 nm": 60}, "permittivity_at_633_nm": {"ε1": -4.0, "ε2": 25}, "interband_ε2": {"0.5 eV": 79, "0.75 eV": 52, "1 eV": 39, "1.25 eV": 32, "1.5 eV": 28, "2 eV": 24, "3 eV": 14, "5 eV": 6.4}, "plasmonic_quality_−ε1/ε2_at_633_nm": 0.16, "colour_CIELAB": {"L*": 82, "a*": -1, "b*": 1, "C*": 1}, "sunlight_absorbed_by_an_opaque_piece_percent": 37, "daylight_through_a_10_nm_film_percent": 19, "width_of_hyperbolic_range_eV": 0.0, "absorption_of_a_small_sphere_in_water_um2_per_um3": {"400 to 700 nm": 15, "700 to 1350 nm": 4.6}, "mean_interband_ε2_from_800_to_2500_nm": 43}, "ground_state": {"method": "r²SCAN", "program": "our DFT code", "energy_above_hull_meV_per_atom": 0, "magnetic_order_without_4f_moments": "none"}, "notes_on_the_results": {"notes": ["The free electrons' plasma energy is 3.46 eV (5.1 along b, 2.4 at 10° from c and 2.0 at 24° from a). The plasmon is given for light polarised in the direction in which the crystal conducts best. With the transitions between bands, the lowest plasmon lies at 12.17 eV, where that polarisation's ε₁ rises through zero and ε₂, with the free electrons' part, is 0.75.", "For light polarised in the direction in which the crystal conducts best, the ε₂ of the transitions between bands is already over 1 at 0.3 eV, the lowest energy that is looked at, so no onset is given. A clear window, in which it stays under 1 just above the plasmon, is looked for only where the plasmon lies under 5 eV.", "At 633 nm, depending on the polarisation, the reflectance runs from 58 to 62%, a contrast of 4 points.", "The absorption of a small sphere of it in water has no strong, clear peak between 0.5 and 5 eV, but rises to 81 μm² per μm³ by 5 eV. The sphere's plasmon needs ε₁ near −3.5 and a small ε₂.", "From 0.3 eV, the lowest energy that is looked at, to 1.09 eV, ε₁ is negative for one polarisation and positive for another, and that is the widest of several such stretches. But to count as hyperbolic it has to be larger in size than ε₂ in both, and no such range is 0.05 eV wide. Within that stretch it comes nearest at 0.64 eV, where ε is −63 + 53i along b and 11 + 67i nearly perpendicular to the bc plane."]}, "run_times": {"this_property": ["Our DFT code, r²SCAN single point with independent-particle optics (35 atoms, 96 k-points, 48-point k-mesh for the optics, 532 bands, k·p interpolation between the k-points): 4.1 min on 16 vCPUs (AMD EPYC)."]}}